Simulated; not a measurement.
{"formula": "Sr3Pd2Au2Ge4", "space_group": "Immm", "property": "electric field gradients and quadrupole couplings", "method": {"name": "r²SCAN", "program": "our DFT code", "known_error": "These runs use's own PAW data, which differ from the ground state's."}, "notes": ["The gradients are for atoms at rest. Vzz is the tensor's principal value of largest size. A coupling is the size of eQVzz/h, for the isotope's tabulated quadrupole moment Q (Stone, IAEA, INDC(NDS)-0833, 2021). A site's number counts its element's sites in the structure's order.", "Spin–orbit coupling is left out, which can move the gradients at and beside Au. In our tests it moved some heavy elements' by next to nothing, and Bi's in Bi₂Se₃ by over half."], "caution": "Some of these results are doubtful; see the notes after them.", "values": {"sites": {"Sr1": {"Vzz_1e21_V_per_m2": -2.84, "asymmetry": 0.36, "isotope": "87Sr", "quadrupole_coupling_size_MHz": 21.0, "highest_NQR_line_MHz": 3.46}, "Sr2": {"Vzz_1e21_V_per_m2": -0.81, "asymmetry": 0.42, "isotope": "87Sr", "quadrupole_coupling_size_MHz": 5.98, "highest_NQR_line_MHz": 0.981}, "Pd": {"Vzz_1e21_V_per_m2": 10.1, "asymmetry": 0.39, "isotope": "105Pd", "quadrupole_coupling_size_MHz": 161, "highest_NQR_line_MHz": 47.1}, "Au": {"Vzz_1e21_V_per_m2": 2.26, "asymmetry": 0.91, "Vzz_axis": "along c", "isotope": "197Au", "quadrupole_coupling_size_MHz": 29.9, "highest_NQR_line_MHz": 16.9}, "Ge1": {"Vzz_1e21_V_per_m2": -4.81, "asymmetry": 0.24, "isotope": "73Ge", "quadrupole_coupling_size_MHz": 22.8, "highest_NQR_line_MHz": 3.78}, "Ge2": {"Vzz_1e21_V_per_m2": 1.4, "asymmetry": 0.76, "isotope": "73Ge", "quadrupole_coupling_size_MHz": 6.62, "highest_NQR_line_MHz": 1.05}}}, "structure": {"cell": {"a": 4.439, "b": 4.503, "c": 25.097}, "sites": [["Sr", "2a", 0, 0, 0], ["Sr", "4j", 0.5, 0, 0.1462], ["Pd", "4j", 0.5, 0, 0.4047], ["Au", "4i", 0, 0, 0.2475], ["Ge", "4i", 0, 0, 0.4512], ["Ge", "4j", 0.5, 0, 0.3066]], "relaxed_in": "r²SCAN", "starting_structure": "a calculated one from the Open Quantum Materials Database"}, "ground_state": {"method": "r²SCAN", "program": "our DFT code", "energy_above_hull_meV_per_atom": 83, "magnetic_order": "none"}, "notes_on_the_results": {"notes": ["At Au, a coarser mesh of k-points changes the gradient by 6%.", "By Löwdin's projections in our DFT code, Au's d orbitals hold 9.60 electrons, and dxy + dx²−y² − (dxz + dyz)/2 − dz² is +0.01, with z along the axis of Vzz. These counts move charge from anions to cations, so they compare only between sites with like neighbours, and to about 0.03 electron. A positive imbalance makes Vzz more positive, but uneven p orbitals, which aren't counted, often outweigh it.", "The gradient at Pd is what is left of large parts that cancel. In our repeats of gradients over 0.3 × 10²¹ V/m² that passed our other checks, our DFT code's and VASP's sizes differed by over a quarter at 3 of 36 sites of Pd.", "The gradient at Au is less sure than the known error says. Those of linear gold(I) were 11 to 38% too small, and those of square-planar gold(III) up to 1.9 mm/s off, most of all where the measured one is near zero.", "At Sr1, Sr2, Pd, Ge1 and Ge2, a coarser mesh of k-points may change the gradient by up to a quarter, or by 0.04 × 10²¹ V/m² where it is small.", "Where the asymmetry is near 1, Vzz's sign and axis say little.", "The remaining notes are on the crystal's structure and ground state.", "The crystal lies 83 meV per atom above another structure of this formula, one from OQMD in space group Immm too but with its atoms arranged differently."]}, "run_times": {"this_property": ["Our DFT code, r²SCAN single point with electric field gradients (11 atoms, 800 k-points): 2.3 min on 4 vCPUs (Intel Xeon).", "Our DFT code, r²SCAN single point with electric field gradients on a coarser k-mesh as a check (11 atoms, 432 k-points): 95 s on 4 vCPUs (Intel Xeon).", "Our DFT code, r²SCAN single point (11 atoms, 432 k-points): 22 s on 16 vCPUs (Intel Xeon).", "Together these used 21 vCPU-minutes."]}}